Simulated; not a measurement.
{"formula": "Cs2W3O9(TeO3)", "space_group": "P6_3", "property": "relaxed structure and ground state", "method": {"name": "r²SCAN+rVV10", "program": "dft", "spin_orbit_shift_from": {"band gap": "r²SCAN+rVV10+SOC", "formation energy": "r²SCAN+rVV10+SOC"}, "in_general": "The crystal is relaxed with density functional theory in a plane-wave PAW code, using r²SCAN+rVV10, with spin. That is r²SCAN, a meta-GGA functional, with the nonlocal rVV10 term for dispersion forces. DFT starts from a learned potential's guess (PET-MAD or PET-OMat) where that lies near the starting structure, and from the starting structure too where the guess goes far. A few collinear magnetic orders are tried wherever a moment survives, and the relaxation keeps the starting symmetry unless such an order lowers it. All this is at 0 K, for perfectly ordered crystals, without zero-point energy, spin–orbit coupling or a Hubbard U.", "caveats": ["The edges weren't searched for, so the gap with spin–orbit coupling may be narrower."]}, "structure": {"cell": {"a": 7.319, "c": 12.295}, "sites": [["Cs", "2b", "1/3", "2/3", 0], ["Cs", "2b", "1/3", "2/3", 0.3557], ["W", "6c", 0.1474, 0.3385, 0.6631], ["Te", "2a", 0, 0, 0.4234], ["O", "6c", 0.0896, 0.5483, 0.6257], ["O", "6c", 0.1221, 0.2487, 0.1729], ["O", "6c", 0.1263, 0.8653, 0.4974], ["O", "6c", 0.1951, 0.3881, 0.8021]], "relaxed_in": "r²SCAN+rVV10", "starting_structure": "a measured one from the Crystallography Open Database", "before_relaxation": {"space_group": "P6_3", "cell": {"a": 7.328, "c": 12.408}, "sites": [["Cs", "2b", "1/3", "2/3", 0], ["Cs", "2b", "1/3", "2/3", 0.3569], ["W", "6c", 0.1459, 0.3387, 0.6635], ["Te", "2a", 0, 0, 0.4269], ["O", "6c", 0.0883, 0.5483, 0.6253], ["O", "6c", 0.1226, 0.2493, 0.1731], ["O", "6c", 0.1284, 0.8664, 0.4988], ["O", "6c", 0.1942, 0.39, 0.8012]]}}, "values": {"volume_Å3_per_atom": 15.84, "density_g_per_cm3": 6.62, "formation_energy_eV_per_atom": -2.23, "cohesive_energy_eV_per_atom": 5.75, "band_gap_eV": 3.16, "least_direct_gap_eV": 3.17, "formation_energy_with_spin_orbit_eV_per_atom": -2.218, "band_gap_with_spin_orbit_eV": 2.94, "magnetic_order": "none"}, "measured": ["Measured at an unlisted temperature: a = 7.328 Å and c = 12.408 Å (Zhao et al., Crystal Growth & Design, 2015; COD 4513481). The relaxed volume is 1.1% smaller. In the measured cell, the relaxed fractional coordinates put every atom within 0.04 Å of its measured place."], "notes_on_the_results": {"notes": ["Relaxed Cs₂W₃O₉(TeO₃): space group P6_3, 36 atoms in the primitive cell, 15.84 Å³ per atom, 6.62 g/cm³", "Neighbours: Cs1 has 9 O (3 at 3.01, 3 at 3.09 and 3 at 3.40 Å) [6 more O at 3.66 to 3.72 Å]. Cs2 has 15 O at 3.11 to 3.74 Å [3 more O at 3.90 Å]. W has 6 O at 1.75 to 2.10 Å [WO₆ octahedron, uneven bonds, angles 81 to 100°]. Te has 3 O at 1.89 Å [TeO₃ trigonal pyramid]. O1 has 2 W at 1.84 and 2.02 Å (139° apart) and 1 Cs at 3.09 Å. O2 has 2 W at 1.84 and 2.03 Å (149° apart) and 2 Cs at 3.40 and 3.47 Å. O3 has 1 Te at 1.89 Å, 1 W at 2.10 Å (Te–O–W 132°) and 1 Cs at 3.11 Å. O4 has 1 W at 1.75 Å and 3 Cs (1 at 3.01, 1 at 3.73 and 1 at 3.74 Å). The shortest W–W distance is 3.61 Å.", "Formation energy: −2.230 eV per atom, from bcc Cs (space group Im-3m), bcc W (space group Im-3m), trigonal Te (space group P3_121) and O₂ molecules.", "Magnetism: no moments survive from a start with parallel spins.", "Band gap (r²SCAN+rVV10): 3.16 eV, indirect, from K to Γ. The least direct gap is 3.17 eV, at Γ.", "Band gap in r²SCAN+rVV10, with spin–orbit coupling: 2.94 eV, against 3.16 eV without it. The edges weren't searched for, so the gap with it may be narrower. With it the least direct gap is 2.96 eV.", "In r²SCAN+rVV10 the coupling raises the formation energy by 0.012 eV per atom, to −2.218."]}, "run_times": {"this_calculation": ["The learned potential PET-MAD, first guess at the structure, which DFT may not use (36 atoms): 14 s on 4 vCPUs (Intel Xeon).", "r²SCAN+rVV10 single point, 2 runs (36 atoms): 13 s (18 k-points, spin-polarised) and 15 s (75 k-points) on 16 vCPUs (AMD EPYC).", "r²SCAN+rVV10 single point (36 atoms, 18 k-points): 34 s on 4 vCPUs (Intel Xeon).", "r²SCAN+rVV10 relaxation (36 atoms, 18 k-points, 7 steps): 21 s on 16 vCPUs (AMD EPYC).", "r²SCAN+rVV10 single point with band energies, 2 runs (36 atoms, 32 k-points): 34 s (bands at 24 k-points) and 59 s (bands at 22 k-points) on 16 vCPUs.", "r²SCAN+rVV10+SOC single point with band energies (36 atoms, 18 k-points, bands at 9 k-points): 72 s on 16 vCPUs (AMD EPYC).", "Together these used 60 vCPU-minutes."]}}